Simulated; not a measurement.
{"formula": "TiRh3", "space_group": "Pm-3m", "property": "surface energy and work function", "of": {"face": "(1 1 0)", "termination": "half a plane of Rh, with TiRh at 1.35 Å beneath it as cut"}, "method": {"name": "r²SCAN on a slab", "program": "dft", "known_error": "In our r²SCAN tests, work functions were 0.2 eV too low on average and up to 0.7 (37 faces of 16 crystals), and five elements' mean surface energies within 21% of measurement; compounds' are untested."}, "notes": ["The surface stress is rough: in our test on one face of a metal, it went from 0.8 to 1.9 N/m with the mesh and the thickness.", "The cut leaves half of one plane on each side, and a face that ends in a whole plane can have very different values.", "The cut breaks 29.1 Rh–Rh (2.70 Å) and 29.1 Ti–Rh (2.70 Å) bonds per nm², for the two new faces together.", "The slab is bare and stoichiometric. A learned potential (PET-OMat) chose its cut and starting positions, from which r²SCAN relaxed it. A reconstruction may have been missed, and no other thickness was tried."], "caution": "The crystal's structure or ground state is in some doubt; see the notes after the results.", "structure": {"cell": {"a": 3.821}, "sites": [["Ti", "1a", 0, 0, 0], ["Rh", "3c", 0, 0.5, 0.5]], "relaxed_in": "r²SCAN", "starting_structure": "a measured one from the Crystallography Open Database", "slab": {"atoms": 48, "thickness_A": 16.2, "surface_cell": {"a": 5.4, "b": 7.64, "gamma": 90.0}}}, "values": {"surface_energy_J_per_m2": 2.56, "work_function_eV": 4.3, "tensile_surface_stress_averaged_over_directions_N_per_m": 1.6, "outer_atoms_move_out_from_slab_middle_A": {"Rh": -0.14}}, "ground_state": {"method": "r²SCAN", "program": "dft", "energy_above_hull_meV_per_atom": 0, "magnetic_order": "none"}, "notes_on_the_results": {"notes": ["Another cut of this face gives 2.53 J/m², as the mean of its two sides.", "The remaining notes are on the crystal's structure and ground state.", "Learned potentials relaxed some other structures of this formula and put them higher, and DFT didn't calculate them, so one may still be lower."]}, "run_times": {"this_property": ["The learned potential PET-OMat, screening and relaxations of candidate slabs, 3 runs (at most 112 atoms): from 24 s (1 face) to 79 s (8 faces) on 16 vCPUs, summing to 2.1 min.", "r²SCAN relaxation in a fixed cell, 4 runs (cell with vacuum): from 37 s (28 atoms, 49 k-points, 3 steps) to 4.1 min (48 atoms, 35 k-points, 4 steps) on 16 vCPUs (AMD EPYC), summing to 7.5 min.", "r²SCAN single point, 3 runs (cell with vacuum): from 20 s (28 atoms, 100 k-points) to 2.4 min (48 atoms, 80 k-points) on 16 vCPUs (AMD EPYC), summing to 3.8 min.", "r²SCAN single point, 5 runs: from 7 s (4 atoms, 3,000 k-points) to 59 s (8 atoms, 1,920 k-points) on 4 vCPUs (AMD EPYC), summing to 2.2 min.", "Together these used 3.7 vCPU-hours.", "These runs were for 4 cuts of its faces together."]}}